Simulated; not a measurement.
{"formula": "La4Ni2Cu5", "space_group": "P2/m", "property": "Bader charges", "method": {"name": "r²SCAN, with Bader's analysis of the density", "program": "our DFT code", "known_error": "In our tests on over 100 crystals, our DFT code's and VASP's mean charges of an element differed by 0.01 e in the median, and by about 0.3 e at most, in perchlorates, where our DFT code's match a calculation with all the electrons."}, "notes": ["Sites are numbered by element in the order of the structure's list, and are given only where an element's atoms differ by 0.05 e or more.", "A Bader charge is not an oxidation state: in a salt it's usually smaller, and in an alloy it also counts how the atoms share the space.", "Our own script averages the atoms' charges, and gives any maximum of the density on a bond between two like atoms of a non-metal or metalloid to those atoms.", "Electrons between the atoms, as in an electride, count as an atom's unless the density has a maximum there."], "structure": {"cell": {"a": 7.002, "b": 3.991, "c": 8.316, "beta": 92.61}, "sites": [["La", "2m", 0.248, 0, 0.3657], ["La", "2m", 0.2706, 0, 0.8498], ["Ni", "2n", 0.4451, 0.5, 0.6328], ["Cu", "1b", 0, 0.5, 0], ["Cu", "2n", 0.0995, 0.5, 0.6202], ["Cu", "2n", 0.3704, 0.5, 0.1078]], "relaxed_in": "r²SCAN", "starting_structure": "a calculated one from the Alexandria database"}, "values": {"mean_charges_e": {"La": 1.34, "Ni": -0.82, "Cu": -0.74}, "charges_of_unlike_sites_e": {"La1": 1.38, "La2": 1.3, "Cu1": -0.74, "Cu2": -0.77, "Cu3": -0.72}, "mean_basin_volumes_Å3": {"La": 23.1, "Ni": 18.1, "Cu": 20.7}}, "ground_state": {"method": "r²SCAN", "program": "our DFT code", "energy_above_hull_meV_per_atom": 70, "magnetic_order": "none"}, "run_times": {"this_property": ["Our DFT code, r²SCAN single point with Bader charges (11 atoms, 378 k-points): 32 s on 16 vCPUs (AMD EPYC)."]}}